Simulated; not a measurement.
{"formula": "TiNb3S6", "space_group": "P6_322", "property": "altermagnetism and spin splitting", "method": {"name": "r²SCAN", "program": "dft", "known_error": "Its classing of a given order agreed with a second analysis for all 137 antiferromagnets in our tests, so it is as sure as the calculated order and structure."}, "notes": ["The remaining notes are on the crystal's structure and ground state.", "r²SCAN can give a metal moments that are too large, or that the real one lacks, and can choose the wrong order."], "caution": "The crystal's structure or ground state is in some doubt; see the notes after the results.", "structure": {"cell": {"a": 5.794, "c": 12.531}, "sites": [["Ti", "2c", "1/3", "2/3", 0.25], ["Nb", "2a", 0, 0, 0], ["Nb", "4f", "1/3", "2/3", 0.5021], ["S", "12i", 0.0025, 0.334, 0.1255]], "relaxed_in": "r²SCAN", "starting_structure": "a calculated one from the Materials Project"}, "values": {"is_altermagnet": false, "largest_spin_moment_within_a_sphere_μB": 0.77, "best_other_order_less_best_altermagnet_meV_per_magnetic_atom": -119}, "ground_state": {"method": "r²SCAN", "program": "dft", "energy_above_hull_meV_per_atom": 0, "magnetic_order": "antiferromagnetic"}, "notes_on_the_results": {"notes": ["In the calculated order, spins are opposed in 2/3 of the Ti–Ti pairs at 5.79 Å and in 1/3 at 7.10 Å. The real crystal's pattern can be another.", "It isn't an altermagnet, since a translation takes one spin's atoms to the other's, which makes the two spins' bands the same at every k-point. Of the orders that were searched, the best altermagnet lies 119 meV per Ti higher. That compares the best order of each sort on the structure and k-points of the search's rougher runs, and so leaves out what each gains by relaxing.", "The remaining notes are on the crystal's structure and ground state.", "A non-collinear magnetic order, of which none was calculated, is likely to be lower.", "The ground state's bands, in r²SCAN, touch or overlap only slightly, and that functional can close a real gap."]}}